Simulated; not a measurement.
{"formula": "Cu3Mn2F12·12H2O", "space_group": "P-1", "property": "electric field gradients and quadrupole couplings", "method": {"name": "r²SCAN+U (U = 3 eV on Cu and 1.7 eV on Mn)", "program": "dft", "known_error": "In our tests on 74 crystals, none a known magnet or with a U, 83 quadrupole couplings lay typically 10% from the measured ones, but small ones can be far off, and in four salts with nearly degenerate d orbitals Fe's Mössbauer splittings were mostly 1.6 to 3 times too large."}, "notes": ["The gradients are for atoms at rest. Vzz is the tensor's principal value of largest size. A coupling is the size of eQVzz/h, for the isotope's tabulated quadrupole moment Q (Stone, IAEA, INDC(NDS)-0833, 2021). A site's number counts its element's sites in the structure's order.", "The gradients are those of the magnetic state, whose order, uneven filling of the orbitals or slight distortion can give a site a gradient or an asymmetry that the structure's symmetry forbids. Where it makes a site's atoms differ, the largest is given. An NQR line leaves out the hyperfine field of that order, which would split it.", "Our tests had no ²H. Where water or a CH₃, NH₃ or NH₄ group turns, a measured coupling is an average, and can be far smaller.", "The remaining notes are on the crystal's structure and ground state.", "In our tests on ten oxides and oxychlorides of divalent Cu, the gap in r²SCAN with a U missed measured ones by 0.4 eV on average, and was from 1.0 too narrow to 0.4 too wide.", "r²SCAN+U can choose the wrong magnetic order, or give one to a crystal that really has none.", "Where Cu is beyond divalent, the gap and the moments can be false: r²SCAN with a U gave both to LaCuO₃, whose films are paramagnetic metals (Wang et al., arXiv:2504.07369, 2025)."], "caution": "Some of these results are doubtful; see the notes after them.", "values": {"sites": {"Cu1": {"Vzz_1e21_V_per_m2": -21.1, "asymmetry": 0.23, "Vzz_axis": "at 90° to its shortest bond (to O)", "isotope": "63Cu", "quadrupole_coupling_size_MHz": 112, "highest_NQR_line_MHz": 56.5}, "Cu2": {"Vzz_1e21_V_per_m2": -19.5, "asymmetry": 0.26, "Vzz_axis": "at 88° to its shortest bond (to O)", "isotope": "63Cu", "quadrupole_coupling_size_MHz": 104, "highest_NQR_line_MHz": 52.4}, "Cu3": {"Vzz_1e21_V_per_m2": -19.9, "asymmetry": 0.11, "Vzz_axis": "at 90° to its shortest bond (to O)", "isotope": "63Cu", "quadrupole_coupling_size_MHz": 106, "highest_NQR_line_MHz": 53.0}, "Mn1": {"Vzz_1e21_V_per_m2": -4.95, "asymmetry": 0.62, "isotope": "55Mn", "quadrupole_coupling_size_MHz": 39.5, "highest_NQR_line_MHz": 11.1}, "Mn2": {"Vzz_1e21_V_per_m2": -7.0, "asymmetry": 0.39, "isotope": "55Mn", "quadrupole_coupling_size_MHz": 55.8, "highest_NQR_line_MHz": 16.3}, "O1": {"Vzz_1e21_V_per_m2": -11.1, "asymmetry": 0.86, "isotope": "17O", "quadrupole_coupling_size_MHz": 6.86, "highest_NQR_line_MHz": 1.86}, "O2": {"Vzz_1e21_V_per_m2": -12.9, "asymmetry": 0.64, "isotope": "17O", "quadrupole_coupling_size_MHz": 7.99, "highest_NQR_line_MHz": 2.24}, "O3": {"Vzz_1e21_V_per_m2": -14.1, "asymmetry": 0.56, "isotope": "17O", "quadrupole_coupling_size_MHz": 8.71, "highest_NQR_line_MHz": 2.48}, "O4": {"Vzz_1e21_V_per_m2": -13.2, "asymmetry": 0.63, "isotope": "17O", "quadrupole_coupling_size_MHz": 8.18, "highest_NQR_line_MHz": 2.3}, "O5": {"Vzz_1e21_V_per_m2": -12.6, "asymmetry": 0.59, "isotope": "17O", "quadrupole_coupling_size_MHz": 7.79, "highest_NQR_line_MHz": 2.2}, "O6": {"Vzz_1e21_V_per_m2": -13.4, "asymmetry": 0.65, "isotope": "17O", "quadrupole_coupling_size_MHz": 8.28, "highest_NQR_line_MHz": 2.32}, "H1": {"Vzz_1e21_V_per_m2": 3.46, "asymmetry": 0.11, "isotope": "2H", "quadrupole_coupling_size_MHz": 0.239, "highest_NQR_line_MHz": 0.186}, "H2": {"Vzz_1e21_V_per_m2": 2.42, "asymmetry": 0.12, "isotope": "2H", "quadrupole_coupling_size_MHz": 0.167, "highest_NQR_line_MHz": 0.131}, "H3": {"Vzz_1e21_V_per_m2": 3.83, "asymmetry": 0.1, "isotope": "2H", "quadrupole_coupling_size_MHz": 0.265, "highest_NQR_line_MHz": 0.206}, "H4": {"Vzz_1e21_V_per_m2": 2.9, "asymmetry": 0.13, "isotope": "2H", "quadrupole_coupling_size_MHz": 0.201, "highest_NQR_line_MHz": 0.157}, "H5": {"Vzz_1e21_V_per_m2": 3.29, "asymmetry": 0.14, "isotope": "2H", "quadrupole_coupling_size_MHz": 0.227, "highest_NQR_line_MHz": 0.179}, "H6": {"Vzz_1e21_V_per_m2": 3.54, "asymmetry": 0.12, "isotope": "2H", "quadrupole_coupling_size_MHz": 0.244, "highest_NQR_line_MHz": 0.19}, "H7": {"Vzz_1e21_V_per_m2": 3.43, "asymmetry": 0.13, "isotope": "2H", "quadrupole_coupling_size_MHz": 0.237, "highest_NQR_line_MHz": 0.185}, "H8": {"Vzz_1e21_V_per_m2": 3.37, "asymmetry": 0.14, "isotope": "2H", "quadrupole_coupling_size_MHz": 0.233, "highest_NQR_line_MHz": 0.182}, "H9": {"Vzz_1e21_V_per_m2": 3.22, "asymmetry": 0.12, "isotope": "2H", "quadrupole_coupling_size_MHz": 0.223, "highest_NQR_line_MHz": 0.174}, "H10": {"Vzz_1e21_V_per_m2": 3.47, "asymmetry": 0.12, "isotope": "2H", "quadrupole_coupling_size_MHz": 0.24, "highest_NQR_line_MHz": 0.187}, "H11": {"Vzz_1e21_V_per_m2": 3.27, "asymmetry": 0.13, "isotope": "2H", "quadrupole_coupling_size_MHz": 0.226, "highest_NQR_line_MHz": 0.177}, "H12": {"Vzz_1e21_V_per_m2": 2.99, "asymmetry": 0.12, "isotope": "2H", "quadrupole_coupling_size_MHz": 0.207, "highest_NQR_line_MHz": 0.161}, "F1": {"Vzz_1e21_V_per_m2": 2.55, "asymmetry": 0.77}, "F2": {"Vzz_1e21_V_per_m2": 8.69, "asymmetry": 0.33}, "F3": {"Vzz_1e21_V_per_m2": 9.87, "asymmetry": 0.47}, "F4": {"Vzz_1e21_V_per_m2": 11.4, "asymmetry": 0.19}, "F5": {"Vzz_1e21_V_per_m2": 8.0, "asymmetry": 0.35}, "F6": {"Vzz_1e21_V_per_m2": 2.43, "asymmetry": 0.93}}}, "structure": {"cell": {"a": 7.49, "b": 7.492, "c": 8.068, "alpha": 89.55, "beta": 87.94, "gamma": 87.23}, "sites": [["Cu", "1a", 0, 0, 0], ["Cu", "1e", 0.5, 0.5, 0], ["Cu", "1f", 0.5, 0, 0.5], ["Mn", "1d", 0.5, 0, 0], ["Mn", "1g", 0, 0.5, 0.5], ["O", "2i", 0.0273, 0.24, 0.0983], ["O", "2i", 0.0754, 0.0956, 0.7833], ["O", "2i", 0.2483, 0.9626, 0.4497], ["O", "2i", 0.2538, 0.5087, 0.9108], ["O", "2i", 0.4255, 0.596, 0.2158], ["O", "2i", 0.4804, 0.2453, 0.4149], ["H", "2i", 0.0163, 0.2103, 0.754], ["H", "2i", 0.026, 0.2342, 0.2231], ["H", "2i", 0.1395, 0.2907, 0.0626], ["H", "2i", 0.2067, 0.1074, 0.7719], ["H", "2i", 0.167, 0.0682, 0.4358], ["H", "2i", 0.1787, 0.8784, 0.5153], ["H", "2i", 0.1691, 0.6105, 0.9322], ["H", "2i", 0.2555, 0.492, 0.7901], ["H", "2i", 0.2966, 0.6035, 0.2444], ["H", "2i", 0.3955, 0.3289, 0.4726], ["H", "2i", 0.4522, 0.2477, 0.2968], ["H", "2i", 0.4717, 0.7163, 0.2303], ["F", "2i", 0.0109, 0.2359, 0.4088], ["F", "2i", 0.088, 0.5867, 0.2939], ["F", "2i", 0.2284, 0.4586, 0.5766], ["F", "2i", 0.282, 0.9047, 0.0333], ["F", "2i", 0.4121, 0.2207, 0.0987], ["F", "2i", 0.4195, 0.1035, 0.7664]], "relaxed_in": "r²SCAN+U (U = 3 eV on Cu and 1.7 eV on Mn)", "starting_structure": "a measured one from the Crystallography Open Database"}, "ground_state": {"method": "r²SCAN+U", "program": "dft", "energy_above_hull_meV_per_atom": 0, "magnetic_order": "ferrimagnetic", "kind_of_order_is_decided_in_this_method": false}, "notes_on_the_results": {"notes": ["By Löwdin's projections, Cu1's d orbitals hold 9.20 electrons, and dxy + dx²−y² − (dxz + dyz)/2 − dz² is −0.73, with z along the axis of Vzz; Cu2's d orbitals hold 9.21 electrons, and dxy + dx²−y² − (dxz + dyz)/2 − dz² is −0.72, with z along the axis of Vzz; Cu3's d orbitals hold 9.20 electrons, and dxy + dx²−y² − (dxz + dyz)/2 − dz² is −0.74, with z along the axis of Vzz. These counts move charge from anions to cations, so they compare only between sites with like neighbours, and to about 0.03 electron. A positive imbalance makes Vzz more positive, but uneven p orbitals, which aren't counted, often outweigh it.", "Where the asymmetry is near 1, Vzz's sign and axis say little.", "The remaining notes are on the crystal's structure and ground state.", "The magnetic order is undecided, since the lowest states are too close to rank with confidence.", "The gap depends on the order: in r²SCAN+U and on the same k-points, another state, with opposed spins and no net moment, has a gap that is 0.13 eV wider.", "The electrons with a U may settle in several states, and this is the lowest that a search found in this cell."]}, "run_times": {"this_property": ["r²SCAN+U single point with electric field gradients (53 atoms, 90 k-points, spin-polarised): 2.1 min on 16 vCPUs (AMD EPYC).", "r²SCAN+U single point (53 atoms, 90 k-points, spin-polarised): 2.2 min on 16 vCPUs (AMD EPYC).", "Together these used 68 vCPU-minutes."]}}